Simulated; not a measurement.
{"formula": "BaAl4O7", "space_group": "Pmn2_1", "property": "relaxed structure and formation energy", "method": {"name": "r²SCAN", "program": "dft", "known_error": "On oxides and halides in our tests, it missed measured formation enthalpies by 0.07 eV per atom and volumes by 1% on average. Its competing phases and elements may have used one too. Put on one zero, their energies agreed within 0.13 meV per atom in nine of ten, but about one magnetic run in fifty ended in another state."}, "notes": ["A learned potential took the relaxation's first steps, and DFT finished it. No distortion of lower symmetry was looked for, except any that an order of spins or orbitals brings, so the crystal may be unstable against one.", "The hull is built from a list of measured and predicted phases of these elements, in the same method. Most of those were relaxed by a learned potential and then loosely by DFT, which in a few left the potential's cell as it was.", "A label such as Al1 counts that element's sites, in the structure's order.", "The formation energy is relative to bcc Ba, fcc Al and O₂ molecules.", "The gap in r²SCAN is typically 20 to 30% too narrow, by our tests."], "caution": "Some of these results are doubtful; see the notes after them.", "structure": {"cell": {"a": 12.823, "b": 5.151, "c": 4.902}, "sites": [["Ba", "2a", 0, 0.1774, 0], ["Al", "4b", 0.1188, 0.6794, 0.4802], ["Al", "4b", 0.2495, 0.1781, 0.4708], ["O", "2a", 0, 0.7966, 0.3668], ["O", "4b", 0.1324, 0.735, 0.8288], ["O", "4b", 0.1365, 0.3515, 0.4076], ["O", "4b", 0.2232, 0.8641, 0.3259]], "relaxed_in": "r²SCAN", "before_relaxation": {"source": "a calculated one from the Alexandria database", "space_group": "Pmn2_1", "cell": {"a": 13.028, "b": 5.231, "c": 4.981}, "sites": [["Ba", "2a", 0, 0.1658, 0], ["Al", "4b", 0.1194, 0.6782, 0.4679], ["Al", "4b", 0.2495, 0.1755, 0.4566], ["O", "2a", 0, 0.7868, 0.3546], ["O", "4b", 0.1331, 0.7435, 0.8116], ["O", "4b", 0.1382, 0.3528, 0.3971], ["O", "4b", 0.2205, 0.8665, 0.308]]}}, "values": {"formation_energy_eV_per_atom": -3.289, "energy_above_hull_meV_per_atom": 38, "cohesive_energy_eV_per_atom": 6.31, "band_gap_eV": 5.08, "gap_is_direct": false, "least_direct_gap_eV": 5.27, "density_g_per_cm3": 3.66, "volume_Å3_per_atom": 13.49, "magnetic_order": "none", "dimensions_of_bonding": 3, "is_polar": true, "nearest_neighbours_Å": {"Al–O": 1.73, "Ba–O": 2.66}, "neighbours": {"Ba": "9 O (5 at 2.66 to 2.96 and 4 at 3.44 to 3.51 Å) [6 more O at 3.65 to 3.67 Å]", "Al1 and Al2": "4 O at 1.73 to 1.81 Å [AlO₄ tetrahedron, angles 104 to 122°]", "O1": "2 Al at 1.73 Å (123° apart) and 1 Ba at 2.66 Å", "O2 and O3": "2 Al at 1.73 to 1.74 Å (122 to 125° apart) and 2 Ba (1 at 2.80 to 2.96 and 1 at 3.44 to 3.51 Å)", "O4": "3 Al (1 at 1.79, 1 at 1.80 and 1 at 1.81 Å)"}, "shortest_distances_of_other_pairs_Å": {"Al–Al": 3.03, "Ba–Al": 3.7}, "lowest_mixture_of_other_formulas": [{"formula": "Ba2Al6O11", "space_group": "Pnnm", "share_of_atoms": 0.663, "formation_energy_eV_per_atom": -3.328, "structure_is_by_analogy": true}, {"formula": "Ba7Al64O103", "space_group": "P-62m", "share_of_atoms": 0.337, "formation_energy_eV_per_atom": -3.324, "structure_is_from": "the Materials Project"}], "energy_above_that_mixture_meV_per_atom": 38}, "notes_on_the_results": {"notes": ["Through its 9 O, Ba shares edges with 4 Ba and 2 Al, and corners with 14 Al. Through its 4 O, Al1 shares an edge with 1 Ba, and corners with 3 Ba and 5 Al (Al–O–Al 117 to 125°). Through its 4 O, Al2 shares corners with 4 Ba and 6 Al (Al–O–Al 117 to 125°).", "Another structure of this formula, one built by analogy with a form of SrAl₄O₇, in space group C2/c, lies 21 meV per atom below the crystal. That structure has a formation energy of −3.310 eV per atom and 13.8 Å³ per atom, and is listed with 24 atoms in its primitive cell. On its own mesh of k-points, that structure's gap is 4.3 eV in r²SCAN.", "No moments survive from a start with parallel spins.", "The band gap is indirect, from the zone-boundary point k = (0.5, 0.5, 0.5) to Γ. The least direct gap lies at Γ. Here k is in the reciprocal axes of the conventional cell."]}, "run_times": {"relaxation_and_ground_state": ["The learned potential PET-MAD, first guess at the structure, which DFT may not use (24 atoms): 12 s on 4 vCPUs (Intel Xeon).", "r²SCAN single point, 2 runs (24 atoms): 29 s (32 k-points, spin-polarised) and 37 s (120 k-points) on 4 vCPUs (AMD EPYC).", "r²SCAN relaxation (24 atoms, 32 k-points, 4 steps): 9 s on 16 vCPUs (AMD EPYC).", "r²SCAN single point with band energies (24 atoms, 32 k-points, bands at 71 k-points): 14 s on 16 vCPUs (AMD EPYC).", "r²SCAN single point with band energies (24 atoms, 32 k-points, bands at 22 k-points): 26 s on 4 vCPUs (AMD EPYC).", "Together these used 13 vCPU-minutes."]}}